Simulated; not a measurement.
{"formula": "Pb6B10O21", "space_group": "P-1", "property": "point defect", "of": {"defect": "C on O's site", "site": ["O", "2i", 0.4475, 0.7778, 0.471]}, "method": {"name": "r²SCAN supercell at one k-point, searched from several starting structures in PBEsol, corrected for its size, and set against HSE06's band edges", "program": "VASP 6.6.1, with our DFT code for the band edges and the permittivity, and pydefect 0.10.1 for the correction", "known_error": "Twenty-four acceptors' levels were 0.26 eV from measured ones on average, and mostly too deep; formation energies were 0.5 eV off for Schottky and Frenkel pairs, nearly all in halides, and a like calculation of neutral oxygen vacancies was 0.8 eV off."}, "notes": ["The band edges are HSE06's, by our DFT code, 4.4 eV apart. Aligned by the mean electrostatic potential, HSE06's valence-band top lies 0.52 eV below r²SCAN's, and its conduction-band bottom 0.23 eV above r²SCAN's, whose gap is 3.62 eV with the supercell's settings. These values leave out spin–orbit coupling, which narrows the ground state's gap by 0.22 eV. Unless it is said below, a deep level stays put while those edges move, so its depth changes by that edge's shift.", "Only the nearest neighbours are listed, so longer bonds may be left out.", "The remaining notes are on the crystal's structure and ground state.", "The gap in r²SCAN is typically 20 to 30% too narrow, by our tests.", "With spin–orbit coupling a gap in r²SCAN is usually too narrow, so it needn't be nearer the real one than the gap without."], "caution": "Some of these results are doubtful; see the notes after them.", "values": {"stable_charges": null, "transition_levels": null, "formation_energy_with_fermi_level_at_valence_band_top_eV": null, "formation_energy_with_fermi_level_in_mid_gap_eV": null}, "structure": {"cell": {"a": 6.848, "b": 7.007, "c": 11.185, "alpha": 82.92, "beta": 78.3, "gamma": 61.16}, "sites": [["Pb", "2i", 0.0344, 0.7608, 0.5898], ["Pb", "2i", 0.241, 0.2638, 0.064], ["Pb", "2i", 0.3438, 0.1433, 0.6986], ["B", "2i", 0.1674, 0.5344, 0.2979], ["B", "2i", 0.2179, 0.869, 0.9451], ["B", "2i", 0.2768, 0.8255, 0.2415], ["B", "2i", 0.4444, 0.5672, 0.796], ["B", "2i", 0.4727, 0.3291, 0.4272], ["O", "1a", 0, 0, 0], ["O", "2i", 0.0312, 0.4816, 0.7112], ["O", "2i", 0.1135, 0.7674, 0.2938], ["O", "2i", 0.2328, 0.0375, 0.2379], ["O", "2i", 0.2455, 0.4286, 0.4179], ["O", "2i", 0.2604, 0.6828, 0.8919], ["O", "2i", 0.3519, 0.4227, 0.2002], ["O", "2i", 0.3717, 0.6641, 0.6739], ["O", "2i", 0.3737, 0.9359, 0.9455], ["O", "2i", 0.4475, 0.7778, 0.471], ["O", "2i", 0.4989, 0.6697, 0.2001]], "relaxed_in": "r²SCAN", "starting_structure": "a measured one from the Crystallography Open Database"}, "ground_state": {"method": "r²SCAN", "program": "our DFT code", "energy_above_hull_meV_per_atom": 1, "magnetic_order": "none"}, "notes_on_the_results": {"notes": ["Charges from +2 to −2 were calculated, in a supercell of 111 atoms whose images lie 11.9 Å apart. There, at one mean-value k-point, away from Γ, VASP relaxed 17 defect structures with PBEsol, and then, with r²SCAN, the best at each charge that the defect held. A relaxation stops, often at its first step in the second functional, once it is predicted to gain under 4 meV more in the first or 8 meV in the second, and that gain is counted. One that runs out of steps may have up to 50 meV left. The size correction (after Kumagai and Oba) uses a static permittivity taken as 10.6 to 19.3 by axis. In our DFT code's perturbation theory with r²SCAN a polar vibration is too near zero in frequency to fix the permittivity, and that vibration is taken as real and very soft. Of three sites it is on the one that is lowest at a charge of −2, by 0.23 and 1.12 eV in PBEsol. Its other charges were started only there, and on another site its levels may differ. Of the eleven sites that O has, only three were calculated.", "The defect's levels aren't settled, since at a charge of +2 a run didn't finish or didn't settle.", "The study goes on without counting those runs of the defect, so none of the numbers below is settled. As the Fermi level rises through the gap, the defect's charge goes from +2 to +1, then 0, then −1, then −2. (+2/+1) lies 0.34 eV above the valence-band top and 4.02 eV below the conduction-band bottom. (+1/0) lies 1.64 eV above the valence-band top and 2.72 eV below the conduction-band bottom. (0/−1) lies 1.71 eV above the valence-band top and 2.65 eV below the conduction-band bottom. (−1/−2) lies 2.96 eV above the valence-band top and 1.40 eV below the conduction-band bottom.", "At a charge of −2, it has 1 B at 1.51 Å and 1 Pb at 2.29 Å, where O had 1 B at 1.34 Å and 1 Pb at 2.31 Å, and lies 0.7 Å off the site. At a charge of −1, with one unpaired electron and 61% of the atoms' spin on one C, it has 1 B at 1.51 Å and 1 Pb at 2.32 Å, where O had 1 B at 1.34 Å and 1 Pb at 2.31 Å, and lies 0.7 Å off the site. At a charge of 0, it has 1 B at 1.53 Å and 1 Pb at 2.28 Å, where O had 1 B at 1.34 Å and 1 Pb at 2.31 Å, and lies 0.6 Å off the site, and one O atom has moved 0.8 Å towards the defect's site. At a charge of +1, with one unpaired electron and 69% of the atoms' spin on one C, it has 1 B at 1.58 Å and 1 Pb at 2.31 Å, where O had 1 B at 1.34 Å and 1 Pb at 2.31 Å, and lies 0.6 Å off the site, and one O atom has moved 0.9 Å towards the defect's site. At a charge of +2, it has 1 B at 1.57 Å and 1 Pb at 2.37 Å, where O had 1 B at 1.34 Å, and lies 1.1 Å off the site, and 2 O atoms have moved 0.7 to 0.9 Å towards the defect's site.", "Formation energy, not settled: 5.17 eV with the Fermi level in mid-gap (3.66 eV at the valence-band top and 1.59 eV at the conduction-band bottom), under the conditions of growth that favour the defect most, with chemical potentials, counted from the elements at 0 K, of 0.00 eV for C and −2.64 eV for O, in equilibrium with elemental C, elemental Pb, solid Pb₂B₂O₅ from the Materials Project and solid PbB₄O₇ from the Materials Project. These energies put the crystal 1 meV per atom above its competing phases of other formulas, which is within the functional's error, so it is taken as level with them, which narrows the chemical potentials' range or fixes them.", "At a charge of 0 the defect can capture an electron from the conduction-band bottom, which frees 2.65 eV. Its luminescence isn't settled, since its levels aren't, so these numbers are only for information. The atoms then move, by 9.2 amu^½ Å in mass-weighted distance, and give 1.63 eV to phonons, so the emission peaks at 1.02 eV. Of that relaxation, 0.35 eV is the correction for the cell's size, mostly for the ions' polarisation beyond it. The motion and its forces are only those within the cell. By the forces that set off that motion, the phonons' mean energy is 50 meV, and so the Huang–Rhys factor is 32. That makes the band 0.67 eV wide at half its height in the cold, and 0.78 eV at 300 K. The two states' parabolas cross 0.16 eV up, which is the classical barrier to capture without light. Any error in HSE06's gap passes into these energies.", "At a charge of +2 at least one starting structure didn't settle, or rearranged the whole cell, and is left out."]}, "run_times": {"this_property": ["Our DFT code, r²SCAN single point (37 atoms, 24 k-points): 6 s on 16 vCPUs (AMD EPYC).", "Our DFT code, HSE06 single point with band energies (37 atoms, 18 k-points, bands at 3 k-points): 3.5 min on 16 vCPUs (AMD EPYC).", "Our DFT code, r²SCAN single point with band energies (37 atoms, 48 k-points, bands at 4 k-points): 16 s on 16 vCPUs (AMD EPYC).", "Our DFT code, r²SCAN DFPT Γ-point phonons, permittivity and Born charges with their ground state (37 atoms, 24 k-points, further k-points of its own for the field's response): 2.1 min on 16 vCPUs (Intel Xeon).", "pydefect, finite-size charge corrections, 27 runs: 2 to 9 s each on 4 vCPUs (AMD EPYC), summing to 91 s.", "Its runs, timed or not, include those on the perfect crystal, and any on an element, but not those behind its hull of competing phases."]}}